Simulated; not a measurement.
{"formula": "CrRh2Pd", "space_group": "R-3m", "property": "electric field gradients and quadrupole couplings", "method": {"name": "r²SCAN", "program": "dft", "known_error": "In our tests on 74 crystals, none a known magnet or with a U, 83 quadrupole couplings lay typically 10% from the measured ones, but small ones can be far off, and in four salts with nearly degenerate d orbitals Fe's Mössbauer splittings were mostly 1.6 to 3 times too large."}, "notes": ["The gradients are for atoms at rest. Vzz is the tensor's principal value of largest size. A coupling is the size of eQVzz/h, for the isotope's tabulated quadrupole moment Q (Stone, IAEA, INDC(NDS)-0833, 2021).", "The gradients are those of the magnetic state, whose order, uneven filling of the orbitals or slight distortion can give a site a gradient or an asymmetry that the structure's symmetry forbids. Where it makes a site's atoms differ, the largest is given. An NQR line leaves out the hyperfine field of that order, which would split it.", "The remaining notes are on the crystal's structure and ground state.", "r²SCAN puts the magnetic metals Cr, Fe and Co too low in energy beside many of their compounds, so one that has been made can seem unstable, most of all where that element is among its competing phases.", "A non-collinear magnetic order, of which none was calculated, may be lower.", "r²SCAN can give a metal moments that are too large, or that the real one lacks, and can choose the wrong order."], "caution": "Some of these results are doubtful; see the notes after them.", "structure": {"cell": {"a": 2.708, "c": 26.237}, "sites": [["Cr", "3a", 0, 0, 0], ["Rh", "6c", 0, 0, 0.2556], ["Pd", "3b", 0, 0, 0.5]], "relaxed_in": "r²SCAN", "starting_structure": "a calculated one from the Alexandria database"}, "values": {"sites": {"Cr": {"Vzz_1e21_V_per_m2": -1.86, "asymmetry": 0.81, "Vzz_axis": "towards a neighbouring Rh", "isotope": "53Cr", "quadrupole_coupling_size_MHz": 6.74, "highest_NQR_line_MHz": 3.72}, "Rh": {"Vzz_1e21_V_per_m2": -1.19, "asymmetry": 0.66}, "Pd": {"Vzz_1e21_V_per_m2": null}}}, "ground_state": {"method": "r²SCAN", "program": "dft", "energy_above_hull_meV_per_atom": 80, "magnetic_order": "antiferromagnetic"}, "notes_on_the_results": {"notes": ["In 10²¹ V/m², Vzz comes out as −0.29 (asymmetry 0.48) at Pd. That isn't given as a value, since it changes much with the k-points.", "By Löwdin's projections, Cr's d orbitals hold 4.95 electrons, and dxy + dx²−y² − (dxz + dyz)/2 − dz² is −0.03, with z along the axis of Vzz. These counts move charge from anions to cations, so they compare only between sites with like neighbours, and to about 0.03 electron. A positive imbalance makes Vzz more positive, but uneven p orbitals, which aren't counted, often outweigh it.", "At Rh, a coarser mesh of k-points may change the gradient by up to a quarter, or by 0.04 × 10²¹ V/m² where it is small.", "Where the asymmetry is near 1, Vzz's sign and axis say little.", "The remaining notes are on the crystal's structure and ground state.", "In its magnetic order, a distortion strains the crystal by up to 1.1% and shifts atoms by up to 0.02 Å, which is averaged out in the structure that is given."]}, "run_times": {"this_property": ["r²SCAN single point with electric field gradients, 2 runs (8 atoms, spin-polarised): 76 s (1,728 k-points) and 2.2 min (3,960 k-points) on 16 vCPUs (Intel Xeon).", "r²SCAN single point (8 atoms, 2,700 k-points, spin-polarised): 50 s on 16 vCPUs (AMD EPYC).", "Together these used 69 vCPU-minutes."]}}